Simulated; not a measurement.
{"formula": "MgFeRh", "space_group": "P4/nmm", "property": "magnetocrystalline anisotropy and orbital moments", "method": {"name": "r²SCAN with spin–orbit coupling, in the projected form, by second variation, summed by tetrahedra", "program": "dft", "known_error": "On 20 ferromagnetic metals in our tests, given their measured structures and orders, it had the measured easy direction for 16 and the anisotropy constant within a factor of two for 10, but another order can reverse its sign. r²SCAN has no unique form for spins that can tilt. On 60 random magnets with small cells, in the DFT code but with smearing, older PAW data and coarser k-meshes, the spin–orbit part in its multicollinear form, which we trust less, differed from the projected form's by a median of 21%, and had the other sign for 6. In the projected form, second variation came within 10% of self-consistent runs for 56 of the 58 of those that had both."}, "notes": ["The anisotropy is for 0 K, and includes the dipolar energy. We haven't tested the orbital moments against measurements.", "The remaining notes are on the crystal's structure and ground state.", "r²SCAN puts the magnetic metals Cr, Fe and Co too low in energy beside many of their compounds, so one that has been made can seem unstable, most of all where that element is among its competing phases.", "r²SCAN can give a metal moments that are too large, or that the real one lacks, and can choose the wrong order."], "caution": "Some of these results are doubtful; see the notes after them.", "values": {"anisotropy_constant_MJ_per_m3": 0.022, "anisotropy_energy_meV_per_magnetic_atom": 0.0062, "easy_axis": "c", "direction_is_clear_of_the_k_point_error": false, "spin_magnetisation_T": 0.92, "orbital_moments_μB": {"spins along c": {"Fe": 0.055, "Rh": 0.042}, "spins along a": {"Fe": 0.053, "Rh": 0.042}}}, "structure": {"origin_choice": 2, "cell": {"a": 3.008, "c": 9.961}, "sites": [["Mg", "2c", 0.25, 0.25, 0.121], ["Fe", "2c", 0.25, 0.25, 0.426], ["Rh", "2c", 0.25, 0.25, 0.7151]], "relaxed_in": "r²SCAN", "starting_structure": "a calculated one from the Open Quantum Materials Database"}, "ground_state": {"method": "r²SCAN", "program": "dft", "energy_above_hull_meV_per_atom": 39, "magnetic_order": "ferromagnetic"}, "notes_on_the_results": {"notes": ["Spin–orbit coupling is added to the collinear state by second variation. In r²SCAN the spin moments within atomic spheres are Mg −0.04, Fe 3.19, Rh 0.62 μB. The magnetic atoms are taken to be those of Fe.", "The easy axis comes out as c. Spins at right angles to it, along a, cost 0.0062 meV per magnetic atom more, so K = 0.0220 MJ/m³, to within about 0.0306 from the k-points and how they are summed. K is too near its error, so which direction is easier isn't settled.", "In meV per magnetic atom, the energy along a less that along c is made of +0.111 from spin–orbit coupling in second variation with smearing, +0.011 from removing the smearing and −0.116 from the dipolar fields between the atoms (without a sample's shape). Half the change in each element's spin–orbit energy is Mg −0.001, Fe +0.049, Rh +0.057. That splits what two elements cause together equally between them, and would add up to the first part if second order were exact.", "Orbital moments are means over a site's atoms, projected on orthogonalised (Löwdin) atomic orbitals, in second variation, and positive where parallel to the atom's spin.", "The anisotropy field 2|K|/M would be 0.060 T and the hardness 0.18, but no field, magnetic hardness or energy product is given as a value, since K's sign isn't settled.", "The dipolar part is summed over the spin density of the run without spin–orbit coupling. It leaves out each atom's field on itself, taking an atom to be all the points that lie nearest to it. With touching spheres as the atoms, it would be −0.115 meV per magnetic atom, in place of −0.116.", "In its projected form, r²SCAN sees the spin density only along the direction that is being tested, so a tilt of the spins away from that direction has no exchange field.", "The finest k-mesh has 3,456 points. The directions' energies are summed on it by tetrahedra, which have no smearing but converge more slowly with the k-mesh. The density, the spin and orbital moments and the elements' shares have a Gaussian smearing of 0.1 eV. The PAW data and the cutoff, of 561 eV, are the defaults of the DFT code."]}, "run_times": {"this_property": ["r²SCAN single point (6 atoms, 432 k-points, spin-polarised): 13 s on 4 vCPUs (Intel Xeon).", "NumPy and SciPy, dipolar sum over the spin density: 3 s on 4 vCPUs (Intel Xeon).", "r²SCAN single point with force-theorem magnetic anisotropy, continued from the converged state (6 atoms, 432 k-points, 3,456-point k-mesh for the non-self-consistent bands, spin-polarised): 88 s on 4 vCPUs (Intel Xeon).", "Together these used 6.9 vCPU-minutes."]}}